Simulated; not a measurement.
{"series": "A surface atom hands back one end group and leaves with two (the surface: Ge(111), with one H on each top Ge atom; the site: 1; the atom's bonds to the solid: 1; the added atom: Ge; the group that moves: H)", "what_changes": "the atom's end groups", "about": "These values are gathered from the members' own records, and the series may have further members that aren't given here. A pair of members is compared in the methods that have both. The methods disagree on it if two put it in opposite orders, each by more than any stated margin, and it's otherwise too close to tell if one is within that margin. Signs are counted likewise. A percentage is null where the mean size is within the margin. Agreement between methods doesn't show that they're right.", "quantities": [{"quantity": "the barrier from the lowest earlier minimum on the surface to the saddle, in eV", "methods_and_checks": ["Plane-wave PAW DFT on slabs in VASP 6.6.1, with no zero-point terms. A learned potential proposed the structures, r²SCAN+rVV10 converged them, and any other method is a single point on those. Against seven measured activation energies of eliminations from silanes, halodisilanes and germanes in the gas, r²SCAN+rVV10 with zero-point terms was off by 0.18 eV on average (8%), and missed our mark on the changes between like reactions (0.28 eV off, or about 100% of their mean size). On those molecules ωB97M-V (7%) and CCSD(T) (5%) met our marks. Taking SiF₂, SiCl₂, GeCl₂ or GeBr₂ out of a whole dimer on a perfect (100) terrace needed about twice the energy that their measured desorption temperatures imply (2.1 eV or 93% more, for an assumed prefactor of 10¹⁴ per second), which missed our mark, so a real face probably loses them by another route. These checks, and any counts of repeated searches, are from calculations in our DFT code, another code. The quickest 26 of 28 steps that were searched afresh in both codes had the same sort of outcome, though in one a search found only a part of the path. Their r²SCAN+rVV10 barriers and other energies differed by a mean 0.018 eV (under 2%), and by at most 0.05 eV but for two reaction energies (0.13 and 0.28 eV), whose searches probably found different products. The other 2 weren't compared. RPBE has no dispersion term, so can put a state that dispersion binds, as it does a large adsorbed molecule, far too high. The methods' agreement is therefore also counted without it. A value “on a cluster” is a hybrid's on the slab, corrected to the named method on a cluster that is cut from it, and so isn't independent of that hybrid's."], "members": [{"member": "H(OH)₂", "r²SCAN+rVV10": 1.87, "CCSD(T) on a cluster": 2.09, "HSE06-D3(BJ)": 1.97, "rev-vdW-DF2": 1.68, "RPBE": 1.66, "ωB97M-V on a cluster": 2.05}, {"member": "HCl₂", "r²SCAN+rVV10": 1.63, "CCSD(T) on a cluster": 1.83, "HSE06-D3(BJ)": 1.73, "rev-vdW-DF2": 1.44, "RPBE": 1.44, "ωB97M-V on a cluster": 1.79}, {"member": "HF₂", "note": "The path rises with no saddle."}, {"member": "H₂(OH)", "r²SCAN+rVV10": 1.62, "CCSD(T) on a cluster": 1.81, "HSE06-D3(BJ)": 1.75, "rev-vdW-DF2": 1.44, "RPBE": 1.52, "ωB97M-V on a cluster": 1.9}, {"member": "H₂Cl", "note": "Only a part of the step has a saddle."}, {"member": "H₂F", "r²SCAN+rVV10": 1.62, "CCSD(T) on a cluster": 1.82, "HSE06-D3(BJ)": 1.71, "rev-vdW-DF2": 1.46, "RPBE": 1.53, "ωB97M-V on a cluster": 1.78}, {"member": "H₃", "note": "Only a part of the step has a saddle."}], "agreement": {"margin": 0.03, "all methods but CCSD(T) on a cluster and RPBE and ωB97M-V on a cluster": {"on_each_member's_sign": {"agree": 4, "disagree": 0}, "on_each_pair's_order": {"agree": 3, "disagree": 0, "too_close_to_tell": 3}}, "all methods": {"on_each_member's_sign": {"agree": 4, "disagree": 0}, "on_each_pair's_order": {"agree": 3, "disagree": 0, "too_close_to_tell": 3}}, "HSE06-D3(BJ) against r²SCAN+rVV10": {"on_each_member's_sign": {"agree": 4, "disagree": 0}, "on_each_pair's_order": {"agree": 3, "disagree": 0, "too_close_to_tell": 3}, "mean_difference": 0.105, "mean_absolute_difference_as_percent_of_the_mean_size": 6.2, "mean_absolute_difference_in_changes_between_members_as_percent_of_their_mean_size": 15.8}, "rev-vdW-DF2 against r²SCAN+rVV10": {"on_each_member's_sign": {"agree": 4, "disagree": 0}, "on_each_pair's_order": {"agree": 3, "disagree": 0, "too_close_to_tell": 3}, "mean_difference": -0.18, "mean_absolute_difference_as_percent_of_the_mean_size": 10.7, "mean_absolute_difference_in_changes_between_members_as_percent_of_their_mean_size": 13.2}, "CCSD(T) on a cluster against r²SCAN+rVV10": {"on_each_member's_sign": {"agree": 4, "disagree": 0}, "on_each_pair's_order": {"agree": 3, "disagree": 0, "too_close_to_tell": 3}, "mean_difference": 0.202, "mean_absolute_difference_as_percent_of_the_mean_size": 12.0, "mean_absolute_difference_in_changes_between_members_as_percent_of_their_mean_size": 11.8}, "RPBE against r²SCAN+rVV10": {"on_each_member's_sign": {"agree": 4, "disagree": 0}, "on_each_pair's_order": {"agree": 3, "disagree": 0, "too_close_to_tell": 3}, "mean_difference": -0.148, "mean_absolute_difference_as_percent_of_the_mean_size": 8.8, "mean_absolute_difference_in_changes_between_members_as_percent_of_their_mean_size": 59.2}, "ωB97M-V on a cluster against r²SCAN+rVV10": {"on_each_member's_sign": {"agree": 4, "disagree": 0}, "on_each_pair's_order": {"agree": 3, "disagree": 0, "too_close_to_tell": 3}, "mean_difference": 0.195, "mean_absolute_difference_as_percent_of_the_mean_size": 11.6, "mean_absolute_difference_in_changes_between_members_as_percent_of_their_mean_size": 50.0}}}, {"quantity": "the largest rise on the whole way from the reactants to the products, any desorption included, in eV"}, {"quantity": "the reaction energy, in eV", "methods_and_checks": ["Plane-wave PAW DFT on slabs in VASP 6.6.1, with no zero-point terms. A learned potential proposed the structures, r²SCAN+rVV10 converged them, and any other method is a single point on those. Against seven measured activation energies of eliminations from silanes, halodisilanes and germanes in the gas, r²SCAN+rVV10 with zero-point terms was off by 0.18 eV on average (8%), and missed our mark on the changes between like reactions (0.28 eV off, or about 100% of their mean size). On those molecules ωB97M-V (7%) and CCSD(T) (5%) met our marks. Taking SiF₂, SiCl₂, GeCl₂ or GeBr₂ out of a whole dimer on a perfect (100) terrace needed about twice the energy that their measured desorption temperatures imply (2.1 eV or 93% more, for an assumed prefactor of 10¹⁴ per second), which missed our mark, so a real face probably loses them by another route. These checks, and any counts of repeated searches, are from calculations in our DFT code, another code. The quickest 26 of 28 steps that were searched afresh in both codes had the same sort of outcome, though in one a search found only a part of the path. Their r²SCAN+rVV10 barriers and other energies differed by a mean 0.018 eV (under 2%), and by at most 0.05 eV but for two reaction energies (0.13 and 0.28 eV), whose searches probably found different products. The other 2 weren't compared. RPBE has no dispersion term, so can put a state that dispersion binds, as it does a large adsorbed molecule, far too high. The methods' agreement is therefore also counted without it. A value “on a cluster” is a hybrid's on the slab, corrected to the named method on a cluster that is cut from it, and so isn't independent of that hybrid's."]}]}